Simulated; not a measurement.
{"formula": "Sr4AlNbO8", "space_group": "P2_1/c", "property": "point defect", "of": {"defect": "La on Sr's site", "site": ["Sr", "4e", 0.2115, 0.2205, 0.5463]}, "method": {"name": "HSE06 supercell at one k-point, with the atoms held where r²SCAN left them after a search in PBEsol, and corrected for its size", "program": "VASP 6.6.1, with our DFT code for the band gap and the permittivities, and pydefect 0.10.1 for the correction"}, "notes": ["Only the nearest neighbours are listed, so longer bonds may be left out.", "In such a compound of Nb, HSE06's gap may be too wide as well as too narrow, and the levels' depths err with it.", "The remaining notes are on the crystal's structure and ground state.", "In a wide-gap oxide of Ti, V, Nb, Ta, Mo or W, the gap in r²SCAN is typically 0 to 15% below the measured edge of absorption, by our tests."], "caution": "Some of these results are doubtful; see the notes after them.", "values": {"host_band_gap_eV": 4.61, "stable_charges": [1, 0], "further_charges_may_be_stable": true, "transition_levels": [{"charges": "+1/0", "above_valence_band_eV": 4.1, "below_conduction_band_eV": 0.5}]}, "structure": {"cell": {"a": 7.175, "b": 5.821, "c": 19.715, "beta": 97.55}, "sites": [["Sr", "4e", 0.0019, 0.2499, 0.3651], ["Sr", "4e", 0.2115, 0.2205, 0.5463], ["Sr", "4e", 0.3611, 0.7162, 0.7906], ["Sr", "4e", 0.4738, 0.7516, 0.0966], ["Al", "4e", 0.2321, 0.7163, 0.4428], ["Nb", "4e", 0.1609, 0.2406, 0.7111], ["O", "4e", 0.0026, 0.5108, 0.7442], ["O", "4e", 0.049, 0.7099, 0.8747], ["O", "4e", 0.1604, 0.699, 0.0219], ["O", "4e", 0.2526, 0.0844, 0.9431], ["O", "4e", 0.2885, 0.0333, 0.1617], ["O", "4e", 0.2964, 0.5097, 0.1786], ["O", "4e", 0.3212, 0.2239, 0.2948], ["O", "4e", 0.439, 0.6589, 0.9216]], "relaxed_in": "r²SCAN", "starting_structure": "a calculated one from the Materials Project"}, "ground_state": {"method": "r²SCAN", "program": "our DFT code", "energy_above_hull_meV_per_atom": 5, "magnetic_order": "none"}, "notes_on_the_results": {"notes": ["Charges from +1 to −1 were calculated, in a supercell of 112 atoms whose images lie 9.2 Å apart. There, at one mean-value k-point, away from Γ, VASP relaxed twelve defect structures with PBEsol, and then, with r²SCAN, the best at each charge that the defect held. A relaxation stops, often at its first step in the second functional, once it is predicted to gain under 4 meV more in the first or 8 meV in the second, and that gain is counted. One that runs out of steps may have up to 50 meV left. The size correction (after Kumagai and Oba) uses a static permittivity of 16 to 43 by axis. Of three sites it is on the one that is lowest at a charge of +1, by 0.12 and 0.42 eV in PBEsol. Its other charges were started only there, and on another site its levels may differ. Of the four sites that Sr has, only three were calculated.", "VASP then ran HSE06 on two of the defect's structures and on the perfect cell, with the atoms held. Those are the states that were stable in r²SCAN or might become so, with any other spin that lay lowest in PBEsol but that neither of the two could hold, and the hybrid hasn't tested any other charge. The valence-band top is the perfect cell's highest level, moved by r²SCAN's step from its k-point to the true top, and the gap of 4.6 eV is HSE06's by our DFT code.", "As the Fermi level rises through the gap, the defect's charge goes from +1 to 0. (+1/0) lies 4.10 eV above the valence-band top and 0.50 eV below the conduction-band bottom. No negative state was found to be stable in the gap (but no starting structure put a second electron into the first one's distortion).", "Counting from the valence-band top, the study from r²SCAN's energies, in the same gap, has (+1/0) at 3.86 eV. That study's energy at a charge of 0 isn't plain r²SCAN's, whose self-interaction tends to spread a carrier. The trapped electron's energy is taken from its orbital, as calculated in the same structure without that carrier. Not all of that study's levels are settled.", "At a charge of +1, it has 6 O at 2.30 to 2.78 Å, where Sr had 6 O at 2.38 to 2.83 Å. At a charge of 0, with one unpaired electron and 69% of the atoms' spin on three Nb, it has 7 O at 2.33 to 2.85 Å, where Sr had 7 O at 2.38 to 2.92 Å.", "At a charge of 0 a carrier has a wide orbital, which in so small a cell gains up to 0.08 eV too much by exchange with itself, so it may be bound that much less. With self-interaction taken out, the study in r²SCAN traps an electron 0.74 eV from the conduction-band bottom, at a charge of 0. Methods can differ by half an eV or more on such a carrier, even on one structure.", "Where La has a partly filled d or f shell, its levels are less sure, since its structures and spins come from semilocal functionals, and a hybrid too can misplace such a shell. At a charge of −1 the extra electrons spread widely from each of the search's usual starting structures that settled in PBEsol, whose conduction band lies too low. So four distorted starting structures were relaxed again at a k-point where that band lies 0.32 eV higher. None gave a settled structure with those electrons localised in the gap. A DX centre isn't ruled out."], "on_the_method": {"known_error": "Twenty donors' levels were 0.13 eV from measured ones on average, but the eight deeper than 0.1 eV were 0.3 off and the worst 1.2."}}, "run_times": {"this_property": ["Our DFT code, r²SCAN single point (56 atoms, 12 k-points): 9 s on 16 vCPUs (AMD EPYC).", "Our DFT code, HSE06 single point with band energies (56 atoms, 8 k-points, bands at 1 k-point): 3.5 min on 32 vCPUs (Intel Xeon).", "Our DFT code, r²SCAN single point with band energies (56 atoms, 24 k-points, bands at 4 k-points): 17 s on 16 vCPUs (AMD EPYC).", "Our DFT code, r²SCAN DFPT Γ-point phonons, permittivity and Born charges with their ground state (56 atoms, 12 k-points, further k-points of its own for the field's response): 4.1 min on 16 vCPUs (AMD EPYC).", "pydefect, finite-size charge corrections, 18 runs: 2 to 5 s each on 4 vCPUs, summing to 50 s.", "Its runs, timed or not, include those on the perfect crystal, and the semilocal search for the defect's structures."]}}